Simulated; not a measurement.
{"formula": "UIrB3", "space_group": "P6_3/mmc", "property": "relaxed structure and formation energy", "method": {"name": "r²SCAN", "program": "dft", "known_error": "On compounds of Pa to Cm in our tests, with or without rVV10, it missed over 50 measured formation enthalpies by 0.07 to 0.08 eV per atom and 147 volumes by 2.2% on average. Its competing phases and elements may have used any of our builds. Put on one zero, their energies agreed within 0.13 meV per atom in nine of ten, but about one magnetic run in fifty ended in another state."}, "notes": ["A learned potential took the relaxation's first steps, and DFT finished it. No distortion of lower symmetry was looked for, except any that an order of spins or orbitals brings, so the crystal may be unstable against one.", "The values with spin–orbit coupling rest on a further run, with no atom moved and the spins started along c. All the others leave it out. With Pa to Cm we haven't tested the coupling's effect on the formation energy against measurement, and it can differ much between functionals and between programs.", "The hull is built from a list of measured and predicted phases of these elements, in the same method. Most of those were relaxed by a learned potential and then loosely by DFT, which in a few left the potential's cell as it was.", "In our tests the cohesive energies of 22 transition metals missed by 0.4 eV per atom on average, and a compound carries its elements' errors in proportion.", "In our tests the cohesive energies of Th to Cm missed by up to 1 eV per atom.", "The states at the Fermi level are averaged over about 0.1 eV.", "Our list of phases has no other structure of this formula, so none was compared.", "A partly filled 5f shell has several states in r²SCAN, and a calculation can end in one that is up to 0.1 eV per atom above the lowest, with another gap and another ranking of the magnetic orders. In our tests, r²SCAN's volumes for metals with moments on uranium ran from 4% too small to 7% too large.", "The moments on uranium are the spins alone, without the orbital moment, which opposes the spin and is usually as large or larger. The real moments on uranium, and their order, may be quite different, and in many such metals they vanish.", "Uranium has no stable isotope, so this crystal is radioactive.", "DFT can miss strong correlation in the 5f bands of uranium, so the real states at the Fermi level may be quite different.", "r²SCAN can give a metal moments that are too large, or that the real one lacks, and can choose the wrong order."], "caution": "Some of these results are doubtful; see the notes after them.", "structure": {"cell": {"a": 5.028, "c": 5.241}, "sites": [["U", "2c", "1/3", "2/3", 0.25], ["Ir", "2a", 0, 0, 0], ["B", "6h", 0.782, 0.564, 0.25]], "relaxed_in": "r²SCAN", "before_relaxation": {"source": "a guess, made by putting other elements into another crystal's structure, and relaxing or resizing it with learned potentials", "space_group": "P6_3/mmc", "cell": {"a": 5.014, "c": 5.236}, "sites": [["U", "2c", "1/3", "2/3", 0.25], ["Ir", "2a", 0, 0, 0], ["B", "6h", 0.7819, 0.5638, 0.25]]}}, "values": {"formation_energy_eV_per_atom": -0.586, "energy_above_hull_meV_per_atom": 9, "cohesive_energy_eV_per_atom": 6.82, "band_gap_eV": 0.0, "states_at_fermi_level_per_eV_per_atom": 0.54, "unenhanced_sommerfeld_coefficient_mJ_per_K2_per_mol_of_atoms": 1.27, "density_g_per_cm3": 13.39, "volume_Å3_per_atom": 11.47, "magnetic_order": "ferromagnetic", "kind_of_order_is_decided_in_this_method": true, "net_moment_μB_per_formula_unit": 1.54, "formation_energy_with_spin_orbit_eV_per_atom": -0.611, "band_gap_with_spin_orbit_eV": 0.0, "states_at_fermi_level_with_spin_orbit_per_eV_per_atom": 0.69, "dimensions_of_bonding": 3, "is_polar": false, "nearest_neighbours_Å": {"B–B": 1.74, "Ir–B": 2.31, "U–B": 2.55}, "neighbours": {"U": "12 B (6 at 2.55 and 6 at 2.81 Å) and 6 Ir at 3.18 Å", "Ir": "6 B at 2.31 Å, 2 Ir at 2.62 Å and 6 U at 3.18 Å [IrB₆ octahedron]", "B": "2 B at 1.74 Å (60° apart), 2 Ir at 2.31 Å and 4 U (2 at 2.55 and 2 at 2.81 Å)"}, "shortest_distances_of_other_pairs_Å": {"U–U": 3.91}, "lowest_mixture_of_other_formulas": [{"formula": "UB4", "space_group": "P4/mbm", "share_of_atoms": 0.591, "formation_energy_eV_per_atom": -0.564, "structure_is_from": "the Materials Project"}, {"formula": "U2Ir5B4", "space_group": "Fmmm", "share_of_atoms": 0.3, "formation_energy_eV_per_atom": -0.621, "structure_is_from": "Alexandria"}, {"formula": "U3Ir7B2", "space_group": "P6_3/mmc", "share_of_atoms": 0.109, "formation_energy_eV_per_atom": -0.687, "structure_is_by_analogy": true}], "energy_above_that_mixture_meV_per_atom": 9}, "notes_on_the_results": {"notes": ["The formation energy is relative to α-U, fcc Ir and α-rhombohedral B.", "The relaxed crystal is itself among the listed phases, one built by analogy with a form of UReB₃.", "Spin–orbit coupling's change in the states at the Fermi level is so large that it may come from a sharp peak in the density of states, and is then unreliable."]}, "run_times": {"relaxation_and_ground_state": ["The learned potential PET-OMat, first guess at the structure, which DFT may not use (10 atoms): 9 s on 4 vCPUs (AMD EPYC).", "r²SCAN single point, 8 runs (10 atoms): from 7 s (7×7×7 k-mesh, light settings) to 36 s (10×10×10 k-mesh, spin-polarised) on 4 vCPUs (Intel Xeon), summing to 2.2 min.", "r²SCAN single point, 5 runs (20 atoms, spin-polarised): from 7 s (168 k-points, light settings) to 53 s (500 k-points) on 16 vCPUs, summing to 2.2 min.", "r²SCAN relaxation, 3 runs (spin-polarised): from 34 s (10 atoms, 448 k-points, 6 steps) to 3.4 min (20 atoms, 192 k-points, 7 steps) on 16 vCPUs (Intel Xeon), summing to 5.6 min.", "r²SCAN single point (20 atoms, 196 k-points, spin-polarised, light settings): 16 s on 16 vCPUs (Intel Xeon).", "r²SCAN single point with band energies (10 atoms, 10×10×10 k-mesh, bands at 171 k-points, spin-polarised): 16 s on 16 vCPUs (Intel Xeon).", "r²SCAN single point with density of states (10 atoms, 6×6×6 k-mesh, 12×12×12 k-mesh for the density of states, spin-polarised): 9 s on 16 vCPUs (Intel Xeon).", "r²SCAN+SOC single point with density of states (10 atoms, 6×6×6 k-mesh, 12×12×12 k-mesh for the density of states): 28 s on 16 vCPUs (Intel Xeon).", "Together these used 2.6 vCPU-hours."]}}